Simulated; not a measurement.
{"formula": "La5Ag2Sn", "space_group": "I4/mcm", "property": "electric field gradients and quadrupole couplings", "method": {"name": "r²SCAN", "program": "dft", "known_error": "In our tests on 74 crystals, none a known magnet or with a U, 83 quadrupole couplings lay typically 10% from the measured ones, but small ones can be far off, and in four salts with nearly degenerate d orbitals Fe's Mössbauer splittings were mostly 1.6 to 3 times too large."}, "notes": ["The gradients are for atoms at rest. Vzz is the tensor's principal value of largest size. A coupling is the size of eQVzz/h, for the isotope's tabulated quadrupole moment Q (Stone, IAEA, INDC(NDS)-0833, 2021). A site's number counts its element's sites in the structure's order.", "Spin–orbit coupling is left out, which can move the gradients at and beside Sn. In our tests it moved some heavy elements' by next to nothing, and Bi's in Bi₂Se₃ by over half.", "The gradients are those of the magnetic state, whose order, uneven filling of the orbitals or slight distortion can give a site a gradient or an asymmetry that the structure's symmetry forbids. Where it makes a site's atoms differ, the largest is given. An NQR line leaves out the hyperfine field of that order, which would split it."], "caution": "Some of these results are doubtful; see the notes after them.", "structure": {"cell": {"a": 8.547, "c": 13.738}, "sites": [["La", "4c", 0, 0, 0], ["La", "16l", 0.1594, 0.6594, 0.1493], ["Ag", "8h", 0.3713, 0.8713, 0], ["Sn", "4a", 0, 0, 0.25]], "relaxed_in": "r²SCAN", "starting_structure": "a calculated one from the Alexandria database"}, "values": {"sites": {"La1": {"Vzz_1e21_V_per_m2": -7.12, "asymmetry": 0.0, "Vzz_axis": "along c (towards a neighbouring Sn)", "isotope": "139La", "quadrupole_coupling_size_MHz": 35.5, "highest_NQR_line_MHz": 7.6}, "La2": {"Vzz_1e21_V_per_m2": 7.15, "asymmetry": 0.67, "Vzz_axis": "at 43° to its shortest bond (to Ag)", "isotope": "139La", "quadrupole_coupling_size_MHz": 35.6, "highest_NQR_line_MHz": 7.26}, "Ag": {"Vzz_1e21_V_per_m2": -5.51, "asymmetry": 0.49}, "Sn": {"Vzz_1e21_V_per_m2": -6.96, "asymmetry": 0.0}}}, "ground_state": {"method": "r²SCAN", "program": "dft", "energy_above_hull_meV_per_atom": 12, "magnetic_order": "ferromagnetic"}, "notes_on_the_results": {"notes": ["At Ag and Sn, a coarser mesh of k-points may change the gradient by up to a quarter, or by 0.04 × 10²¹ V/m² where it is small.", "The remaining notes are on the crystal's structure and ground state.", "DFT often gives a metal weak moments that the real one lacks, so this one's may not be real."]}, "run_times": {"this_property": ["r²SCAN single point with electric field gradients, 2 runs (16 atoms, spin-polarised): 43 s (432 k-points) and 71 s (200 k-points) on 16 vCPUs."]}}